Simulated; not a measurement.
{"formula": "NiSnF6", "space_group": "R-3", "property": "band gap and magnetic moments under pressure", "method": {"name": "r²SCAN+U (U = 2.4 eV on Ni), from cells of slightly less and more volume with the shape and atoms relaxed, at 0 K", "program": "dft", "known_error": "In our tests of r²SCAN on nine mostly stiff crystals without moments, the gap's dE/d ln V was on average 1.0 eV from the measured one and its dE/dP 7 meV per GPa, though a soft crystal's error per GPa can be many times that, and those tests say nothing of a magnet's slopes."}, "notes": ["The slopes leave out spin–orbit coupling, which can change them.", "The remaining notes are on the crystal's structure and ground state.", "In our tests on five chlorides and bromides, the gap in r²SCAN with a U was up to 1.5 eV too narrow. We have tested no fluoride, whose gap may be several eV too narrow.", "r²SCAN+U can choose the wrong magnetic order, or give one to a crystal that really has none."], "caution": "Some of these results are doubtful; see the notes after them.", "values": {"gap_slope_with_pressure_meV_per_GPa": 2.2, "gap_slope_with_log_volume_eV": -0.06, "least_direct_gap_slope_with_log_volume_eV": 0.21, "log_moment_slope_with_log_volume": -0.03, "hydrostatic_bulk_modulus_GPa": 26.2}, "structure": {"cell": {"a": 5.087, "c": 13.856}, "sites": [["Ni", "3a", 0, 0, 0], ["Sn", "3b", 0, 0, 0.5], ["F", "18f", 0.0021, 0.3675, 0.2492]], "relaxed_in": "r²SCAN+U (U = 2.4 eV on Ni)", "starting_structure": "a calculated one from the Materials Project"}, "ground_state": {"method": "r²SCAN+U", "program": "dft", "energy_above_hull_meV_per_atom": 0, "band_gap_eV": 4.49, "band_gap_with_spin_orbit_eV": 4.48, "magnetic_order": "antiferromagnetic"}, "notes_on_the_results": {"notes": ["With 2% less and more volume (steps of 0.02 in ln V), and the shape and atoms relaxed, in the same magnetic order, the pressure changes by +0.58 and −0.47 GPa, which is a bulk modulus of 26.2 GPa. Each 1% of volume changes a by 0.53% and c by −0.05%.", "The r²SCAN+U gap changes by +1 meV when squeezed and by −1 meV when stretched, so dE/d ln V is −0.06 eV and dE/dP is 2.2 meV per GPa.", "The least direct gap changes by −4 meV when squeezed and by +4 meV when stretched, so its dE/d ln V is 0.21 eV and its dE/dP is −8.0 meV per GPa.", "The integral of the spin density's size, which is 0.25 μB per atom, changes by +0.06% when squeezed and by −0.06% when stretched, so d ln m/d ln V is −0.03.", "A slope of under 1 eV in the volume is within the method's error, so even its sign is unsure."]}, "run_times": {"this_property": ["r²SCAN+U relaxation in a fixed cell, 5 runs (16 atoms, 242 k-points, spin-polarised): from 11 s (1 step) to 21 s (4 steps) on 16 vCPUs (AMD EPYC), summing to 78 s.", "r²SCAN+U single point with band energies, 3 runs (16 atoms, 242 k-points, bands at 33 k-points, spin-polarised): 8 to 12 s each on 16 vCPUs (AMD EPYC), summing to 29 s.", "Together these used 29 vCPU-minutes."]}}